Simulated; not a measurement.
{"material": "amorphous La₂Si₂O₇ on SiGe", "family": "amorphous insulators on silicon, germanium and other cubic channels", "design": {"channel": "SiGe", "host": "Si", "guest": "La", "share": 0.5, "nitrogen": 0}, "what": "one periodic stack of amorphous La₂Si₂O₇ and SiGe(001), with two interfaces", "formula": "La22Ge44O93Si66", "method": "A stack is periodic, with two abrupt interfaces on SiGe(001), and has no native oxide, interlayer, hydrogen or fixed charge. The insulator has just enough extra anions to take the electrons of the faces' cut bonds. The channel is an unstrained, ordered cell of eight atoms, and not a random alloy. The insulator was melted and quenched between the faces by the learned potential PET-MAD, with every mass set to 25 u, under restraints that keep the channel whole, its back bonds free of anions, the anions apart and the film unpolarised. Then r²SCAN relaxed it for up to about eight steps at one k-point, with the channel's inner planes held, and lined up the two sides by the potentials at their atoms. The insulator's edges are medians over 6 cells of the glass alone, which PET-MAD quenched and r²SCAN relaxed. They are from PBE0 with 1/ε∞ of exact exchange, in one snapshot of PET-MAD's zero-point and 300 K vibrations. The channel's edges are HSE06's at r²SCAN's lattice, with the valence edge raised as spin–orbit coupling raises r²SCAN's. The code is our DFT code, but for the channel's lattice and spin–orbit shift and the glass's ε∞, which are VASP's.", "check_against_measurements": {"summary": "This method failed its check, against internal photoemission from one group on 12 channels and photoemission from seven groups on silicon. Between channels, a change in the insulator's conduction edge over the channel's valence edge was 0.68 eV off (root mean square), where 0.5 was allowed and predicting no change gives 0.70. A change of insulator was 0.69 eV off for electrons, against 0.64, and 0.87 for holes, against 0.92. Without silica, both were about twice as far off as predicting no change. Against internal photoemission, the conduction edges of insulators other than silica lay 0.5 eV too low on silicon, on average, and 0.5 eV too high on germanium. Barriers for holes were 0.7 eV too high on average, and Al₂O₃'s and HfO₂'s on silicon 0.9 to 2.3 eV too high. Nine of the alloy channels weren't compared, SiGe among them. The channel's gap, which the barrier for electrons subtracts, is unchecked, as are the density, the permittivity and the bonds.", "properties": {}}, "caveats": ["The potential feels no long-range field, and it sets where the ions near the interface end up, and so the interface's dipole. Melting eight pairs again in r²SCAN moved their mean barriers by up to 0.7 eV, and the standard errors leave that out.", "A stack has a gap if r²SCAN gives it over 0.3 eV at its one k-point. The others are averaged in, and the mean is unsound if they are the majority.", "By our own rule, a cell is partly crystallised if its cations' strongest Bragg peak is over half a perfect crystal's. Glassy ones have 0.15 to 0.4 of it, and some lie between.", "The hybrid's gaps of these glasses can miss those of real films by about 2 eV either way. Silica's is 9.9 eV against a measured 8.9 (Afanas'ev and Stesmans, 2000)."], "this_stack": {"electron_barrier_ev": 2.452, "hole_barrier_ev": 3.422, "r2scan_gap_at_one_k_point_ev": 1.097}, "mean_of_all_stacks": {"electron_barrier_ev": 2.935, "hole_barrier_ev": 2.938, "percent_with_a_gap": 80.0}, "partly_crystallised": false, "strongest_bragg_peak_of_the_cations": 0.207, "mean_atom_of_the_channel_faces": {"bonds_to_insulator_anions": 2.062, "bonds_to_insulator_cations": 0.0, "bonds_along_the_face": 0.0, "share_with_under_four_bonds": 0.0}, "largest_force_left_ev_angstrom": 0.072, "quench_ps": 13.8, "structure_from_learned_potential": {"lattice_angstrom": [[11.106, 0.0, 0.0], [0.0, 11.106, 0.0], [0.0, 0.0, 32.793]], "sites_fractional": [["Si", 0.0365, 0.0275, 0.4224], ["Ge", 0.2514, 0.2328, 0.4204], ["Si", 0.9867, 0.4728, 0.4282], ["Ge", 0.2716, 0.7666, 0.4208], ["Si", 0.484, 0.9655, 0.4212], ["Ge", 0.7795, 0.2608, 0.4233], ["Si", 0.5325, 0.5028, 0.4253], ["Ge", 0.733, 0.7199, 0.423], ["Si", 0.1256, 0.3759, 0.3834], ["Ge", 0.3889, 0.1148, 0.3795], ["Si", 0.1262, 0.878, 0.3809], ["Ge", 0.3893, 0.6159, 0.3838], ["Si", 0.6309, 0.3701, 0.3814], ["Ge", 0.8912, 0.1232, 0.38], ["Si", 0.622, 0.8629, 0.3804], ["Ge", 0.8867, 0.6155, 0.3832], ["Si", 0.0074, 0.2535, 0.3384], ["Ge", 0.2485, 0.0014, 0.3377], ["Si", 0.0033, 0.7492, 0.3403], ["Ge", 0.2488, 0.5024, 0.3408], ["Si", 0.5065, 0.2491, 0.3392], ["Ge", 0.7481, 0.9995, 0.3406], ["Si", 0.5013, 0.7443, 0.3382], ["Ge", 0.7508, 0.5006, 0.3391], ["Si", 0.1223, 0.125, 0.2963], ["Ge", 0.3778, 0.375, 0.2963], ["Si", 0.1223, 0.625, 0.2963], ["Ge", 0.3778, 0.875, 0.2963], ["Si", 0.6223, 0.125, 0.2963], ["Ge", 0.8778, 0.375, 0.2963], ["Si", 0.6223, 0.625, 0.2963], ["Ge", 0.8778, 0.875, 0.2963], ["Si", 0.0027, 0.0, 0.254], ["Ge", 0.2472, 0.25, 0.254], ["Si", 0.0027, 0.5, 0.254], ["Ge", 0.2472, 0.75, 0.254], ["Si", 0.5027, 0.0, 0.254], ["Ge", 0.7472, 0.25, 0.254], ["Si", 0.5027, 0.5, 0.254], ["Ge", 0.7472, 0.75, 0.254], ["Si", 0.1223, 0.375, 0.2117], ["Ge", 0.3778, 0.125, 0.2117], ["Si", 0.1223, 0.875, 0.2117], ["Ge", 0.3778, 0.625, 0.2117], ["Si", 0.6223, 0.375, 0.2117], ["Ge", 0.8778, 0.125, 0.2117], ["Si", 0.6223, 0.875, 0.2117], ["Ge", 0.8778, 0.625, 0.2117], ["Si", 0.0027, 0.25, 0.1693], ["Ge", 0.2472, 0.0, 0.1693], ["Si", 0.0027, 0.75, 0.1693], ["Ge", 0.2472, 0.5, 0.1693], ["Si", 0.5027, 0.25, 0.1693], ["Ge", 0.7472, 0.0, 0.1693], ["Si", 0.5027, 0.75, 0.1693], ["Ge", 0.7472, 0.5, 0.1693], ["Si", 0.1223, 0.125, 0.127], ["Ge", 0.3778, 0.375, 0.127], ["Si", 0.1223, 0.625, 0.127], ["Ge", 0.3778, 0.875, 0.127], ["Si", 0.6223, 0.125, 0.127], ["Ge", 0.8778, 0.375, 0.127], ["Si", 0.6223, 0.625, 0.127], ["Ge", 0.8778, 0.875, 0.127], ["Si", 0.001, 0.0018, 0.0835], ["Ge", 0.2455, 0.2523, 0.0845], ["Si", 0.9999, 0.5034, 0.0846], ["Ge", 0.2438, 0.7522, 0.0824], ["Si", 0.4997, 0.0035, 0.0846], ["Ge", 0.748, 0.2503, 0.0821], ["Si", 0.5012, 0.5046, 0.0858], ["Ge", 0.7459, 0.7497, 0.0871], ["Si", 0.118, 0.3765, 0.0417], ["Ge", 0.3834, 0.135, 0.0423], ["Si", 0.1166, 0.879, 0.0386], ["Ge", 0.3843, 0.6312, 0.0415], ["Si", 0.6229, 0.3886, 0.043], ["Ge", 0.8858, 0.1295, 0.0382], ["Si", 0.6157, 0.8703, 0.0455], ["Ge", 0.8967, 0.6539, 0.0459], ["Si", 0.0278, 0.2384, 0.9949], ["Ge", 0.236, 0.0313, 0.9998], ["Si", 0.9896, 0.8126, 0.9836], ["Ge", 0.2683, 0.4866, 0.0017], ["Si", 0.4832, 0.2863, 0.0024], ["Ge", 0.7567, 0.9762, 0.0047], ["Si", 0.525, 0.7358, 0.9979], ["Ge", 0.743, 0.5424, 0.0084], ["O", 0.0621, 0.0309, 0.6395], ["Si", 0.5413, 0.2593, 0.7549], ["O", 0.4582, 0.0203, 0.8272], ["O", 0.2405, 0.9113, 0.6067], ["O", 0.8467, 0.3684, 0.6159], ["O", 0.2583, 0.1022, 0.8492], ["O", 0.7784, 0.7675, 0.5589], ["La", 0.8596, 0.9086, 0.514], ["O", 0.4609, 0.2704, 0.6317], ["La", 0.275, 0.3511, 0.7744], ["O", 0.1227, 0.3176, 0.7162], ["O", 0.6282, 0.6388, 0.9839], ["O", 0.2075, 0.7089, 0.4662], ["O", 0.6605, 0.2413, 0.5871], ["O", 0.6344, 0.1406, 0.897], ["Si", 0.3651, 0.5518, 0.8304], ["O", 0.8521, 0.8588, 0.9856], ["O", 0.7883, 0.759, 0.471], ["O", 0.8264, 0.7211, 0.9143], ["O", 0.8404, 0.942, 0.8154], ["Si", 0.374, 0.2561, 0.6717], ["O", 0.0931, 0.3508, 0.5318], ["O", 0.9651, 0.6529, 0.8304], ["La", 0.6319, 0.9339, 0.7993], ["O", 0.9465, 0.9433, 0.7005], ["O", 0.4571, 0.7891, 0.7215], ["Si", 0.8951, 0.611, 0.9372], ["O", 0.9535, 0.5323, 0.8996], ["O", 0.8691, 0.568, 0.7621], ["O", 0.5629, 0.0273, 0.4563], ["O", 0.7665, 0.4078, 0.5418], ["O", 0.977, 0.9881, 0.4646], ["O", 0.0953, 0.505, 0.7801], ["O", 0.1521, 0.8027, 0.8753], ["O", 0.8853, 0.3745, 0.4433], ["La", 0.2518, 0.359, 0.9104], ["O", 0.6632, 0.369, 0.9039], ["Si", 0.5932, 0.769, 0.7046], ["La", 0.4365, 0.0224, 0.9017], ["O", 0.0346, 0.0447, 0.8366], ["La", 0.7121, 0.4117, 0.685], ["O", 0.0388, 0.5388, 0.4696], ["O", 0.9673, 0.7985, 0.6396], ["O", 0.654, 0.6371, 0.7139], ["Si", 0.5817, 0.188, 0.6244], ["La", 0.8277, 0.5898, 0.5249], ["O", 0.2259, 0.8834, 0.7056], ["O", 0.6484, 0.9172, 0.8841], ["Si", 0.4277, 0.3208, 0.4936], ["O", 0.133, 0.1314, 0.4377], ["Si", 0.1226, 0.1622, 0.8442], ["O", 0.4662, 0.7787, 0.9552], ["La", 0.8638, 0.2826, 0.8945], ["O", 0.6044, 0.1282, 0.75], ["Si", 0.5719, 0.2671, 0.9158], ["O", 0.3093, 0.2652, 0.4697], ["La", 0.9397, 0.3329, 0.7714], ["O", 0.0466, 0.9514, 0.5633], ["O", 0.2034, 0.5467, 0.7003], ["O", 0.66, 0.2102, 0.665], ["Si", 0.9985, 0.6113, 0.7829], ["O", 0.6722, 0.0009, 0.9585], ["O", 0.8522, 0.0466, 0.904], ["O", 0.9678, 0.2985, 0.9561], ["O", 0.6322, 0.5996, 0.4412], ["O", 0.2985, 0.9775, 0.9527], ["O", 0.4004, 0.536, 0.7819], ["La", 0.0904, 0.7412, 0.584], ["O", 0.8473, 0.2885, 0.7103], ["Si", 0.1184, 0.6387, 0.497], ["La", 0.6088, 0.7012, 0.8927], ["O", 0.5626, 0.2333, 0.9648], ["O", 0.9433, 0.0985, 0.7618], ["O", 0.6742, 0.0225, 0.526], ["Si", 0.8874, 0.548, 0.8547], ["O", 0.8125, 0.5129, 0.96], ["O", 0.444, 0.2919, 0.7142], ["La", 0.2268, 0.3916, 0.5751], ["O", 0.2392, 0.5411, 0.9506], ["O", 0.8774, 0.1943, 0.5571], ["Si", 0.713, 0.0211, 0.9117], ["O", 0.9024, 0.4157, 0.8365], ["La", 0.7758, 0.0903, 0.7079], ["O", 0.9582, 0.5671, 0.5873], ["La", 0.8749, 0.7254, 0.7088], ["O", 0.4807, 0.4271, 0.4633], ["Si", 0.9506, 0.9389, 0.651], ["O", 0.5379, 0.0495, 0.6201], ["O", 0.5817, 0.8025, 0.6555], ["O", 0.3723, 0.3666, 0.9818], ["Si", 0.1413, 0.0164, 0.5959], ["O", 0.2909, 0.096, 0.7673], ["O", 0.0933, 0.2393, 0.8838], ["La", 0.1327, 0.063, 0.7204], ["O", 0.0114, 0.7251, 0.5159], ["La", 0.3823, 0.9289, 0.6635], ["O", 0.2808, 0.4422, 0.8459], ["O", 0.7471, 0.5817, 0.8531], ["O", 0.0562, 0.8793, 0.9455], ["La", 0.2459, 0.7666, 0.942], ["O", 0.8207, 0.9901, 0.6362], ["O", 0.6002, 0.7489, 0.8162], ["O", 0.4326, 0.2536, 0.9007], ["La", 0.6283, 0.5601, 0.792], ["O", 0.1803, 0.1449, 0.578], ["O", 0.281, 0.6742, 0.8249], ["Si", 0.6272, 0.1127, 0.491], ["O", 0.1881, 0.5951, 0.5377], ["O", 0.2681, 0.8951, 0.8085], ["O", 0.3775, 0.823, 0.8803], ["La", 0.2584, 0.7055, 0.7439], ["La", 0.0481, 0.1711, 0.5198], ["O", 0.3123, 0.1255, 0.6763], ["O", 0.4581, 0.2781, 0.7937], ["O", 0.3879, 0.3741, 0.536], ["La", 0.6724, 0.899, 0.5989], ["Si", 0.791, 0.2994, 0.5733], ["O", 0.6386, 0.3706, 0.7513], ["O", 0.6922, 0.8642, 0.7249], ["O", 0.3791, 0.8772, 0.439], ["O", 0.0016, 0.6705, 0.9654], ["O", 0.142, 0.1533, 0.9804], ["Si", 0.909, 0.0685, 0.809], ["O", 0.8701, 0.5506, 0.6647], ["O", 0.8447, 0.1877, 0.8256], ["O", 0.7433, 0.178, 0.4684], ["O", 0.5291, 0.2168, 0.5001], ["Si", 0.9353, 0.4839, 0.6268], ["Si", 0.325, 0.0349, 0.8094], ["O", 0.2756, 0.3589, 0.6583], ["O", 0.4831, 0.5667, 0.8574], ["O", 0.1157, 0.2411, 0.8033], ["Si", 0.1595, 0.4191, 0.6828], ["La", 0.9517, 0.8672, 0.8798], ["O", 0.0407, 0.7275, 0.7563], ["Si", 0.2707, 0.8029, 0.8476], ["O", 0.0692, 0.4364, 0.6425]]}, "structure_after_r2scan": {"lattice_angstrom": [[11.106, 0.0, 0.0], [0.0, 11.106, 0.0], [0.0, 0.0, 32.793]], "sites_fractional": [["Si", 0.0367, 0.0259, 0.4205], ["Ge", 0.2502, 0.2313, 0.4199], ["Si", 0.9863, 0.4702, 0.4267], ["Ge", 0.2735, 0.7667, 0.4207], ["Si", 0.4835, 0.9639, 0.4208], ["Ge", 0.7804, 0.2596, 0.4229], ["Si", 0.5304, 0.5013, 0.4245], ["Ge", 0.7294, 0.7163, 0.4212], ["Si", 0.1271, 0.3737, 0.383], ["Ge", 0.3883, 0.1147, 0.3798], ["Si", 0.1277, 0.8745, 0.3808], ["Ge", 0.3884, 0.6162, 0.3836], ["Si", 0.6301, 0.3673, 0.3816], ["Ge", 0.8901, 0.1225, 0.3791], ["Si", 0.6208, 0.8612, 0.3799], ["Ge", 0.8849, 0.6138, 0.3827], ["Si", 0.0067, 0.2534, 0.3378], ["Ge", 0.2484, 0.0003, 0.3376], ["Si", 0.0024, 0.748, 0.3399], ["Ge", 0.2486, 0.5018, 0.3402], ["Si", 0.5053, 0.2481, 0.3388], ["Ge", 0.7468, 0.998, 0.34], ["Si", 0.5001, 0.7437, 0.3375], ["Ge", 0.7494, 0.4983, 0.3387], ["Si", 0.1223, 0.125, 0.2963], ["Ge", 0.3778, 0.375, 0.2963], ["Si", 0.1223, 0.625, 0.2963], ["Ge", 0.3778, 0.875, 0.2963], ["Si", 0.6223, 0.125, 0.2963], ["Ge", 0.8778, 0.375, 0.2963], ["Si", 0.6223, 0.625, 0.2963], ["Ge", 0.8778, 0.875, 0.2963], ["Si", 0.0027, 0.0, 0.254], ["Ge", 0.2472, 0.25, 0.254], ["Si", 0.0027, 0.5, 0.254], ["Ge", 0.2472, 0.75, 0.254], ["Si", 0.5027, 0.0, 0.254], ["Ge", 0.7472, 0.25, 0.254], ["Si", 0.5027, 0.5, 0.254], ["Ge", 0.7472, 0.75, 0.254], ["Si", 0.1223, 0.375, 0.2117], ["Ge", 0.3778, 0.125, 0.2117], ["Si", 0.1223, 0.875, 0.2117], ["Ge", 0.3778, 0.625, 0.2117], ["Si", 0.6223, 0.375, 0.2117], ["Ge", 0.8778, 0.125, 0.2117], ["Si", 0.6223, 0.875, 0.2117], ["Ge", 0.8778, 0.625, 0.2117], ["Si", 0.0027, 0.25, 0.1693], ["Ge", 0.2472, 0.0, 0.1693], ["Si", 0.0027, 0.75, 0.1693], ["Ge", 0.2472, 0.5, 0.1693], ["Si", 0.5027, 0.25, 0.1693], ["Ge", 0.7472, 0.0, 0.1693], ["Si", 0.5027, 0.75, 0.1693], ["Ge", 0.7472, 0.5, 0.1693], ["Si", 0.1223, 0.125, 0.127], ["Ge", 0.3778, 0.375, 0.127], ["Si", 0.1223, 0.625, 0.127], ["Ge", 0.3778, 0.875, 0.127], ["Si", 0.6223, 0.125, 0.127], ["Ge", 0.8778, 0.375, 0.127], ["Si", 0.6223, 0.625, 0.127], ["Ge", 0.8778, 0.875, 0.127], ["Si", 0.9984, 0.0032, 0.083], ["Ge", 0.2439, 0.2539, 0.0841], ["Si", 0.997, 0.5051, 0.0848], ["Ge", 0.2411, 0.7548, 0.083], ["Si", 0.4969, 0.0052, 0.0848], ["Ge", 0.7465, 0.2515, 0.0829], ["Si", 0.4993, 0.506, 0.0864], ["Ge", 0.7435, 0.7516, 0.0868], ["Si", 0.1133, 0.3779, 0.0416], ["Ge", 0.3817, 0.136, 0.0413], ["Si", 0.1149, 0.8792, 0.0379], ["Ge", 0.3797, 0.6327, 0.0429], ["Si", 0.6217, 0.3896, 0.0439], ["Ge", 0.8799, 0.1312, 0.0381], ["Si", 0.6099, 0.8712, 0.0453], ["Ge", 0.8946, 0.6542, 0.045], ["Si", 0.0218, 0.2398, 0.9951], ["Ge", 0.2329, 0.0328, 0.9991], ["Si", 0.983, 0.8104, 0.9844], ["Ge", 0.2634, 0.4901, 0.003], ["Si", 0.4795, 0.2916, 0.0034], ["Ge", 0.7508, 0.9779, 0.0056], ["Si", 0.5175, 0.7346, 0.9986], ["Ge", 0.7391, 0.5431, 0.0091], ["O", 0.0489, 0.0348, 0.6349], ["Si", 0.5274, 0.2624, 0.7516], ["O", 0.4439, 0.0215, 0.822], ["O", 0.2265, 0.9156, 0.6019], ["O", 0.8306, 0.3723, 0.6139], ["O", 0.2475, 0.104, 0.8465], ["O", 0.7757, 0.7674, 0.5564], ["La", 0.8545, 0.9081, 0.5104], ["O", 0.4474, 0.2709, 0.6281], ["La", 0.2597, 0.3522, 0.7717], ["O", 0.1112, 0.3147, 0.7136], ["O", 0.6233, 0.6397, 0.9868], ["O", 0.2122, 0.7077, 0.4664], ["O", 0.647, 0.2436, 0.5839], ["O", 0.6191, 0.1439, 0.898], ["Si", 0.35, 0.5553, 0.8275], ["O", 0.847, 0.8609, 0.9874], ["O", 0.7826, 0.7576, 0.4694], ["O", 0.8091, 0.7266, 0.9143], ["O", 0.8275, 0.9443, 0.8153], ["Si", 0.3619, 0.2562, 0.6682], ["O", 0.0861, 0.3535, 0.526], ["O", 0.9521, 0.6529, 0.8272], ["La", 0.6209, 0.94, 0.7946], ["O", 0.9333, 0.9485, 0.6961], ["O", 0.444, 0.7878, 0.7173], ["Si", 0.8798, 0.6149, 0.9356], ["O", 0.9343, 0.5373, 0.8971], ["O", 0.8525, 0.5695, 0.7594], ["O", 0.5644, 0.0234, 0.4559], ["O", 0.7493, 0.4149, 0.5404], ["O", 0.9745, 0.9895, 0.4626], ["O", 0.0778, 0.5025, 0.7775], ["O", 0.1382, 0.8064, 0.8737], ["O", 0.8866, 0.3722, 0.444], ["La", 0.2404, 0.3688, 0.9093], ["O", 0.6558, 0.3717, 0.9027], ["Si", 0.5803, 0.7709, 0.7], ["La", 0.4203, 0.033, 0.8963], ["O", 0.0229, 0.048, 0.8363], ["La", 0.7009, 0.4158, 0.6824], ["O", 0.0386, 0.5402, 0.4671], ["O", 0.9584, 0.8013, 0.6365], ["O", 0.6424, 0.6394, 0.7095], ["Si", 0.5694, 0.1901, 0.6211], ["La", 0.8229, 0.5901, 0.5214], ["O", 0.2141, 0.885, 0.7019], ["O", 0.6285, 0.9235, 0.8849], ["Si", 0.4248, 0.3207, 0.4925], ["O", 0.1319, 0.1298, 0.4368], ["Si", 0.1117, 0.1656, 0.8432], ["O", 0.4558, 0.7706, 0.9556], ["La", 0.8543, 0.2849, 0.8933], ["O", 0.5943, 0.1324, 0.7475], ["Si", 0.562, 0.2733, 0.9157], ["O", 0.3064, 0.2637, 0.4693], ["La", 0.9246, 0.3326, 0.7701], ["O", 0.0309, 0.9546, 0.5594], ["O", 0.1892, 0.5442, 0.6983], ["O", 0.6459, 0.2153, 0.662], ["Si", 0.9832, 0.6111, 0.7795], ["O", 0.6651, 0.0054, 0.9599], ["O", 0.8371, 0.0488, 0.9038], ["O", 0.9604, 0.2978, 0.9561], ["O", 0.6306, 0.5969, 0.4411], ["O", 0.2945, 0.9816, 0.9514], ["O", 0.3848, 0.5386, 0.7792], ["La", 0.0794, 0.7435, 0.5807], ["O", 0.833, 0.289, 0.7085], ["Si", 0.117, 0.6384, 0.4951], ["La", 0.5924, 0.7088, 0.8888], ["O", 0.5581, 0.2444, 0.9649], ["O", 0.932, 0.097, 0.7603], ["O", 0.6692, 0.0239, 0.5259], ["Si", 0.8705, 0.5519, 0.8517], ["O", 0.8027, 0.515, 0.9597], ["O", 0.4303, 0.2918, 0.711], ["La", 0.2178, 0.3836, 0.5714], ["O", 0.2329, 0.546, 0.9523], ["O", 0.8663, 0.2038, 0.5548], ["Si", 0.6979, 0.0244, 0.9123], ["O", 0.8815, 0.4178, 0.8347], ["La", 0.7623, 0.0932, 0.7035], ["O", 0.9505, 0.5658, 0.5847], ["La", 0.8632, 0.7286, 0.7048], ["O", 0.4735, 0.4296, 0.4626], ["Si", 0.9377, 0.9423, 0.6465], ["O", 0.5276, 0.0508, 0.618], ["O", 0.5685, 0.8045, 0.6511], ["O", 0.3677, 0.3718, 0.984], ["Si", 0.1268, 0.0205, 0.591], ["O", 0.2706, 0.0996, 0.7643], ["O", 0.0867, 0.2408, 0.8838], ["La", 0.1182, 0.0657, 0.7154], ["O", 0.0089, 0.7262, 0.5126], ["La", 0.368, 0.9286, 0.6582], ["O", 0.267, 0.4465, 0.8444], ["O", 0.7315, 0.5908, 0.8499], ["O", 0.048, 0.8809, 0.9462], ["La", 0.2373, 0.771, 0.9397], ["O", 0.807, 0.9908, 0.632], ["O", 0.5857, 0.7562, 0.8125], ["O", 0.4214, 0.2615, 0.9017], ["La", 0.6147, 0.5668, 0.788], ["O", 0.1662, 0.149, 0.5733], ["O", 0.2652, 0.6771, 0.8224], ["Si", 0.6257, 0.1127, 0.4898], ["O", 0.1814, 0.5947, 0.5369], ["O", 0.2508, 0.8977, 0.806], ["O", 0.3635, 0.8271, 0.8777], ["La", 0.2463, 0.7079, 0.7402], ["La", 0.0289, 0.1775, 0.5146], ["O", 0.3007, 0.1253, 0.6727], ["O", 0.4432, 0.2796, 0.7904], ["O", 0.3864, 0.3711, 0.5356], ["La", 0.6593, 0.8996, 0.5934], ["Si", 0.7762, 0.3051, 0.5709], ["O", 0.6227, 0.3755, 0.7484], ["O", 0.6782, 0.8665, 0.7212], ["O", 0.3783, 0.8784, 0.4398], ["O", 0.9901, 0.6715, 0.9629], ["O", 0.1361, 0.1541, 0.9816], ["Si", 0.8984, 0.0692, 0.8077], ["O", 0.8608, 0.5532, 0.662], ["O", 0.8356, 0.1893, 0.8246], ["O", 0.7457, 0.1749, 0.4683], ["O", 0.5283, 0.2179, 0.4974], ["Si", 0.9243, 0.4841, 0.6241], ["Si", 0.309, 0.0363, 0.8055], ["O", 0.2637, 0.3594, 0.6555], ["O", 0.4678, 0.5722, 0.8547], ["O", 0.1021, 0.2471, 0.8032], ["Si", 0.1466, 0.4169, 0.68], ["La", 0.939, 0.8714, 0.8801], ["O", 0.0273, 0.7265, 0.7528], ["Si", 0.2553, 0.8057, 0.8451], ["O", 0.0555, 0.4315, 0.6402]]}, "definitions": "The barrier for holes is the channel's valence edge less the insulator's, and that for electrons is the insulator's conduction edge less the channel's. By our own rule, the glass's valence edge passes over one filled level for every 20 anions, which in oxides usually puts it 0.2 to 0.7 eV under the highest, and with nitrogen can put it further. Its conduction edge passes over up to as many empty levels that are spread over fewer than ten atoms.", "run_times": ["r²SCAN and HSE06 on the channel's crystal in our DFT code (8 atoms): 40 s on 16 vCPUs (AMD EPYC).", "melt, quench and vibrations of the glass with PET-MAD, 6 runs (99 atoms): 2,179 to 2,580 s each on 4 vCPUs (AMD EPYC).", "r²SCAN relaxation of the glass in our DFT code, 6 runs (99 atoms): 121 to 336 s each on 16 vCPUs (AMD EPYC, Intel Xeon).", "levels of the glass in our DFT code, once with HSE06 and twice with dielectric-dependent PBE0, 6 runs (99 atoms): 197 to 767 s each on 16 vCPUs (AMD EPYC, Intel Xeon).", "melt and quench of the insulator on the channel with PET-MAD, 10 runs (225 atoms): 513 to 2,473 s each on 16 vCPUs (AMD EPYC, Intel Xeon).", "r²SCAN relaxation of the stack in our DFT code, 10 runs (225 atoms): 178 to 400 s each on 16 vCPUs (AMD EPYC, Intel Xeon)."]}